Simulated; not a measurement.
{"formula": "KHoMo2O8", "space_group": "Pbcn", "property": "Bader charges", "method": {"name": "r²SCAN, with Bader's analysis of the density", "program": "our DFT code", "known_error": "In our tests on ten compounds of lanthanides with 4f in the core, our DFT code's charge on the lanthanide was 0.03 to 0.08 e higher than VASP's, and no other element's differed by more."}, "notes": ["Sites are numbered by element in the order of the structure's list, and are given only where an element's atoms differ by 0.05 e or more.", "A Bader charge is not an oxidation state: in a salt it's usually smaller, and in an alloy it also counts how the atoms share the space.", "Our own script averages the atoms' charges, and gives any maximum of the density on a bond between two like atoms of a non-metal or metalloid to those atoms.", "The remaining notes are on the crystal's structure and ground state.", "Ho is calculated as trivalent, with its 4f electrons held in the core, so their moment and levels are left out. Its PAW file is pslibrary's, regenerated with an added f projector that was set by agreement with VASP.", "The gap in r²SCAN is usually too narrow, but the 4f levels that are left out, above all Pr's and Tb's, can really lie inside a wide gap, and make the real one narrower still."], "structure": {"cell": {"a": 5.051, "b": 18.517, "c": 7.89}, "sites": [["K", "4c", 0, 0.2258, 0.25], ["Ho", "4c", 0, 0.996, 0.25], ["Mo", "8d", 0.0206, 0.3997, 0.5102], ["O", "8d", 0.1065, 0.3134, 0.9839], ["O", "8d", 0.233, 0.403, 0.3325], ["O", "8d", 0.2414, 0.4073, 0.6863], ["O", "8d", 0.2486, 0.0342, 0.503]], "relaxed_in": "r²SCAN", "starting_structure": "a measured one from the Crystallography Open Database"}, "values": {"mean_charges_e": {"K": 0.9, "Ho": 2.29, "Mo": 2.75, "O": -1.09}, "charges_of_unlike_sites_e": {"O1": -0.96, "O2": -1.07, "O3": -1.12, "O4": -1.2}, "mean_basin_volumes_Å3": {"K": 20.6, "Ho": 12.5, "Mo": 9.9, "O": 15.7}}, "ground_state": {"method": "r²SCAN", "program": "our DFT code", "energy_above_hull_meV_per_atom": 0, "magnetic_order_without_4f_moments": "none"}, "notes_on_the_results": {"notes": ["The basins leave out 3% of the cell, where the density is under 0.001 electrons per bohr³."]}, "run_times": {"this_property": ["Our DFT code, r²SCAN single point with Bader charges (48 atoms, 48 k-points): 44 s on 16 vCPUs (AMD EPYC)."]}}